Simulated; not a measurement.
{"formula": "Ta2NiGe", "space_group": "P-1", "property": "relaxed structure and formation energy", "method": {"name": "r²SCAN", "program": "dft", "known_error": "On alloys and other crystals with few anions or none in our tests, it missed measured formation enthalpies by 0.05 eV per atom and volumes by 1.5% on average. Its competing phases and elements may have used any of our builds. Put on one zero, their energies agreed within 0.13 meV per atom in nine of ten, but about one magnetic run in fifty ended in another state."}, "notes": ["A learned potential took the relaxation's first steps, and DFT finished it. No distortion of lower symmetry was looked for, except any that an order of spins or orbitals brings, so the crystal may be unstable against one.", "The values with spin–orbit coupling rest on a further run, with no atom moved. All the others leave it out.", "The hull is built from a list of measured and predicted phases of these elements, in the same method. Most of those were relaxed by a learned potential and then loosely by DFT, which in a few left the potential's cell as it was.", "In our tests the cohesive energies of 22 transition metals missed by 0.4 eV per atom on average, and a compound carries its elements' errors in proportion.", "The states at the Fermi level are averaged over about 0.1 eV.", "A label such as Ta1 counts that element's sites, in the structure's order.", "The formation energy is relative to bcc Ta, ferromagnetic fcc Ni and diamond Ge.", "Our list of phases has no other structure of this formula, so none was compared."], "values": {"formation_energy_eV_per_atom": -0.344, "energy_above_hull_meV_per_atom": 65, "cohesive_energy_eV_per_atom": 6.46, "band_gap_eV": 0.0, "states_at_fermi_level_per_eV_per_atom": 0.67, "unenhanced_sommerfeld_coefficient_mJ_per_K2_per_mol_of_atoms": 1.58, "density_g_per_cm3": 13.51, "volume_Å3_per_atom": 15.15, "magnetic_order": "none", "formation_energy_with_spin_orbit_eV_per_atom": -0.349, "band_gap_with_spin_orbit_eV": 0.0, "states_at_fermi_level_with_spin_orbit_per_eV_per_atom": 0.68, "dimensions_of_bonding": 3, "is_polar": false, "nearest_neighbours_Å": {"Ni–Ge": 2.35, "Ta–Ni": 2.58}, "neighbours": {"Ta1": "4 Ni (3 at 2.58 to 2.66 and 1 at 3.08 Å), 4 Ge at 2.66 to 3.09 Å and 8 Ta at 2.92 to 3.36 Å", "Ta2": "3 Ni (1 at 2.60, 1 at 2.68 and 1 at 2.71 Å), 4 Ge at 2.63 to 2.97 Å and 8 Ta at 2.88 to 3.36 Å", "Ni": "2 Ge at 2.35 and 2.40 Å, 1 Ni at 2.48 Å and 7 Ta (6 at 2.58 to 2.71 and 1 at 3.08 Å)", "Ge": "2 Ni at 2.35 and 2.40 Å and 8 Ta at 2.63 to 3.09 Å"}, "shortest_distances_of_other_pairs_Å": {"Ge–Ge": 3.27}, "lowest_mixture_of_other_formulas": [{"formula": "Ta4NiGe", "space_group": "I422", "share_of_atoms": 0.5, "formation_energy_eV_per_atom": -0.369, "structure_is_by_analogy": true}, {"formula": "TaNiGe", "space_group": "Pnma", "share_of_atoms": 0.5, "formation_energy_eV_per_atom": -0.451, "structure_is_from": "the Materials Project"}], "energy_above_that_mixture_meV_per_atom": 65}, "structure": {"cell": {"a": 5.024, "b": 5.076, "c": 5.093, "alpha": 105.03, "beta": 104.15, "gamma": 90.8}, "sites": [["Ta", "2i", 0.152, 0.2693, 0.1136], ["Ta", "2i", 0.2489, 0.8611, 0.5161], ["Ni", "2i", 0.379, 0.8055, 0.0409], ["Ge", "2i", 0.2806, 0.3988, 0.6728]], "relaxed_in": "r²SCAN", "before_relaxation": {"source": "a calculated one from the Alexandria database", "space_group": "P-1", "cell": {"a": 5.061, "b": 5.114, "c": 5.129, "alpha": 104.91, "beta": 104.1, "gamma": 90.87}, "sites": [["Ta", "2i", 0.1513, 0.2688, 0.1128], ["Ta", "2i", 0.2486, 0.8617, 0.5157], ["Ni", "2i", 0.3786, 0.8054, 0.0414], ["Ge", "2i", 0.2795, 0.3992, 0.6711]]}}, "notes_on_the_results": {"notes": ["No lower state came from starting with parallel or opposed spins."]}, "run_times": {"relaxation_and_ground_state": ["The learned potential PET-OMat, first guess at the structure, which DFT may not use (8 atoms): 10 s on 4 vCPUs (AMD EPYC).", "r²SCAN single point, 4 runs (8 atoms): from 16 s (280 k-points, light settings) to 19 s (96 k-points, spin-polarised) on 4 vCPUs, summing to 70 s.", "r²SCAN single point, 9 runs: from 12 s (8 atoms, 280 k-points, spin-polarised, light settings) to 26 s (16 atoms, 140 k-points, spin-polarised, light settings) on 16 vCPUs (AMD EPYC), summing to 2.9 min.", "r²SCAN relaxation (8 atoms, 336 k-points, 8 steps): 22 s on 16 vCPUs (AMD EPYC).", "r²SCAN single point with band energies (8 atoms, 384 k-points, bands at 944 k-points): 21 s on 16 vCPUs (AMD EPYC).", "r²SCAN single point with density of states (8 atoms, 144 k-points, 1,152-point k-mesh for the density of states): 11 s on 16 vCPUs (AMD EPYC).", "r²SCAN+SOC single point with density of states (8 atoms, 144 k-points, 1,152-point k-mesh for the density of states): 49 s on 16 vCPUs (AMD EPYC).", "Together these used 79 vCPU-minutes."]}}